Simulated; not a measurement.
{"formula": "PtHg2", "space_group": "P4/mmm", "property": "sound speeds, the Debye temperature, and rough estimates of the thermal conductivity", "method": {"name": "Christoffel's equation for sound, starting from the crystal as relaxed in rev-vdW-DF2", "program": "VASP 6.6.1", "run_in": "rev-vdW-DF2", "by_quantity": ["Debye temperature, longitudinal speed of sound, transverse speed of sound: rev-vdW-DF2, from the elastic constants"], "in_general": "The elastic constants, from strained cells in the ground state's own method, give the speeds and the Debye temperature. Cahill's model gives the conductivity of a glass, and Slack's formula a rough one for the crystal, with no scattering calculated and the anharmonicity guessed from Poisson's ratio. In our test on 51 measured crystals, with r²SCAN's elastic constants, Slack's was typically off by a factor of 2.6, either way. The ground state's own program gives the stresses. Our own scripts fit the elastic constants to them, and apply the published formulas."}, "structure": {"cell": {"a": 4.773, "c": 2.966}, "sites": [["Pt", "1a", 0, 0, 0], ["Hg", "2e", 0, 0.5, 0.5]], "relaxed_in": "rev-vdW-DF2", "starting_structure": "a measured one from the Crystallography Open Database"}, "values": {"longitudinal_sound_speed_of_a_polycrystal_in_km/s": 2.99, "shear_sound_speed_of_a_polycrystal_in_km/s": 1.36, "Debye_mean_of_the_sound_speeds_in_km/s": 1.5, "highest_sound_speed_in_any_direction_in_km/s": 3.64, "lowest_sound_speed_in_any_direction_in_km/s": 0.77, "acoustic_impedance_of_a_polycrystal_in_MRayl": 43.8, "Debye_temperature_from_the_elastic_constants_in_K": 158, "least_lattice_thermal_conductivity_at_300_K_by_Cahill's_model_in_W/(m_K)": 0.39, "lattice_thermal_conductivity_at_300_K_by_Slack's_formula_in_W/(m_K)": null}, "notes_on_the_results": {"notes": ["Sound, from the elastic constants by VASP's rev-vdW-DF2: in a polycrystal 2.99 km/s lengthwise and 1.36 in shear, from a bulk modulus of 94.5 GPa, a shear modulus of 27.2 GPa and a density of 14.65 g/cm³. Its acoustic impedance is 43.8 MRayl.", "The three waves' speeds in km/s are 3.16, 1.39 and 0.77 along a; 3.64, 1.39 and 1.39 along c. Over all directions they range from 0.77 to 3.64.", "Debye temperature: 158 K, from a mean speed of 1.50 km/s, which is over the single crystal's directions and weights the slowest waves most.", "Cahill's model gives 0.39 W/(m K) at 300 K for the conductivity that its lattice would have as a glass, which is roughly the least that it could have.", "In rev-vdW-DF2 it is a metal, whose electrons carry and scatter heat, so Slack's estimate is left out."]}, "run_times": {"this_calculation": ["The learned potential PET-OMat, finite-difference Hessian to precondition DFT's relaxation, 4 runs (3 atoms): 1 s each on 4 vCPUs (Intel Xeon), summing to 4 s.", "VASP, rev-vdW-DF2 relaxation in a fixed cell for the elastic constants, 4 runs (3 atoms, 6,400 k-points, 1 step): 2.9 to 19 min each on 16 vCPUs (AMD EPYC), summing to 37 min.", "Together these used 10 vCPU-hours."]}}